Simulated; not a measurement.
{"formula": "Y3FeZn", "space_group": "C2/m", "property": "relaxed structure and formation energy", "method": {"name": "r²SCAN", "program": "dft", "known_error": "On magnetic metals in our tests, it missed measured formation enthalpies by 0.08 eV per atom and volumes by 2% on average. Its competing phases and elements may have used any of our builds. Put on one zero, their energies agreed within 0.13 meV per atom in nine of ten, but about one magnetic run in fifty ended in another state."}, "notes": ["A learned potential took the relaxation's first steps, and DFT finished it. No distortion of lower symmetry was looked for, except any that an order of spins or orbitals brings, so the crystal may be unstable against one.", "The hull is built from a list of measured and predicted phases of these elements, in the same method. Most of those were relaxed by a learned potential and then loosely by DFT, which in a few left the potential's cell as it was.", "In our tests the cohesive energies of 22 transition metals missed by 0.4 eV per atom on average, and a compound carries its elements' errors in proportion.", "The states at the Fermi level are averaged over about 0.1 eV.", "A label such as Y1 counts that element's sites, in the structure's order.", "The formation energy is relative to hcp Y (ferromagnetic in r²SCAN, unlike the real metal; the moments lower that metal by about 40 meV per Y atom), ferromagnetic bcc Fe and hcp Zn.", "Our list of phases has no other structure of this formula, so none was compared.", "r²SCAN puts the magnetic metals Cr, Fe and Co too low in energy beside many of their compounds, so one that has been made can seem unstable, most of all where that element is among its competing phases. In our tests, the formation energies of CoSb, Co₂P, Zr₂Co, HfCo₂, FeGe, FeSi and Cr₃Si lay about 0.1 to 0.2 eV per atom above measured ones, but those of Pt's alloys with Cr or Fe (CrPt₃, FePt, FePt₃ and Fe₃Pt) lay about as far below.", "r²SCAN can give a metal moments that are too large, or that the real one lacks, and can choose the wrong order."], "structure": {"cell": {"a": 15.94, "b": 3.71, "c": 8.476, "beta": 87.76}, "sites": [["Y", "4i", 0.0667, 0, 0.194], ["Y", "4i", 0.2264, 0, 0.8164], ["Y", "4i", 0.4015, 0, 0.4421], ["Fe", "4i", 0.2204, 0, 0.4337], ["Zn", "4i", 0.4219, 0, 0.084]], "relaxed_in": "r²SCAN", "before_relaxation": {"source": "a calculated one from the Alexandria database", "space_group": "C2/m", "cell": {"a": 15.806, "b": 3.674, "c": 8.469, "beta": 90.27}, "sites": [["Y", "4i", 0.0614, 0, 0.202], ["Y", "4i", 0.237, 0, 0.8073], ["Y", "4i", 0.4023, 0, 0.4411], ["Fe", "4i", 0.22, 0, 0.4439], ["Zn", "4i", 0.4107, 0, 0.0778]]}}, "values": {"formation_energy_eV_per_atom": -0.076, "energy_above_hull_meV_per_atom": 92, "cohesive_energy_eV_per_atom": 3.78, "band_gap_eV": 0.0, "states_at_fermi_level_per_eV_per_atom": 0.73, "unenhanced_sommerfeld_coefficient_mJ_per_K2_per_mol_of_atoms": 1.72, "density_g_per_cm3": 5.14, "volume_Å3_per_atom": 25.05, "magnetic_order": "ferromagnetic", "kind_of_order_is_decided_in_this_method": true, "net_moment_μB_per_formula_unit": 0.65, "dimensions_of_bonding": 3, "is_polar": false, "nearest_neighbours_Å": {"Fe–Fe": 2.38, "Zn–Zn": 2.82, "Y–Fe": 2.86, "Y–Zn": 3.0}, "neighbours": {"Y1": "4 Zn (2 at 3.00 and 2 at 3.13 Å), 1 Fe at 3.24 Å and 8 Y at 3.65 to 3.79 Å", "Y2": "3 Fe (2 at 2.92 and 1 at 3.25 Å), 2 Zn at 3.10 Å and 8 Y at 3.57 to 3.78 Å", "Y3": "3 Fe (2 at 2.86 and 1 at 2.89 Å), 1 Zn at 3.04 Å and 9 Y at 3.33 to 3.79 Å", "Fe": "2 Fe at 2.38 Å (102° apart) and 7 Y at 2.86 to 3.25 Å", "Zn": "1 Zn at 2.82 Å and 7 Y at 3.00 to 3.13 Å"}, "lowest_mixture_of_other_formulas": [{"formula": "Y2Zn", "space_group": "Pnma", "share_of_atoms": 0.6, "formation_energy_eV_per_atom": -0.273, "structure_is_from": "OQMD"}, {"formula": "Y6Fe23", "space_group": "Fm-3m", "share_of_atoms": 0.252, "formation_energy_eV_per_atom": -0.017, "structure_is_from": "the Materials Project"}, {"formula": "Y", "share_of_atoms": 0.148}], "energy_above_that_mixture_meV_per_atom": 92}, "run_times": {"relaxation_and_ground_state": ["The learned potential PET-OMat, first guess at the structure, which DFT may not use (10 atoms): 9 s on 4 vCPUs (AMD EPYC).", "r²SCAN single point, 2 runs (10 atoms): 19 s (192 k-points, light settings) and 31 s (40 k-points, spin-polarised) on 4 vCPUs (AMD EPYC).", "r²SCAN single point, 16 runs (spin-polarised): from 16 s (10 atoms, 192 k-points, light settings) to 3.4 min (40 atoms, 160 k-points) on 16 vCPUs (AMD EPYC), summing to 15 min.", "r²SCAN relaxation, 3 runs (spin-polarised): from 38 s (10 atoms, 160 k-points, 7 steps) to 3.7 min (40 atoms, 40 k-points, 5 steps) on 16 vCPUs (AMD EPYC), summing to 5.2 min.", "r²SCAN single point with band energies (10 atoms, 640 k-points, bands at 239 k-points, spin-polarised): 74 s on 16 vCPUs (AMD EPYC).", "Together these used 5.8 vCPU-hours."]}}